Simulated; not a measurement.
{"formula": "ZnTiF6·6H2O", "space_group": "R-3", "property": "spin–orbit splittings at the band edges", "method": {"name": "r²SCAN with spin–orbit coupling", "program": "dft", "known_error": "In our tests on 11 semiconductors with no atom heavier than tellurium, r²SCAN's split-off energies were typically 5% under the measured ones (in Carrier and Wei, arXiv:cond-mat/0403409), while its gaps are usually too narrow, and its spin splittings have had only one test against measurement (Sakano et al., arXiv:1205.3005)."}, "notes": ["The bands, and so the gap, were made self-consistent with spin–orbit coupling, with no atom moved.", "The crystal has an inversion, which with time reversal keeps every level twofold, so no band's spins are split.", "Coordinates of k are in the reciprocal axes of the conventional cell.", "The remaining notes are on the crystal's structure and ground state.", "In a wide-gap oxide of Ti, V, Nb, Ta, Mo or W, the gap in r²SCAN+rVV10 is typically 0 to 15% below the measured edge of absorption, by our tests."], "caution": "The crystal's structure or ground state is in some doubt; see the notes after the results.", "structure": {"cell": {"a": 9.463, "c": 9.656}, "sites": [["Zn", "3a", 0, 0, 0], ["Ti", "3b", 0, 0, 0.5], ["O", "18f", -0.0034, 0.18, 0.1202], ["H", "18f", 0.0367, 0.8407, 0.7832], ["H", "18f", 0.0906, 0.289, 0.1113], ["F", "18f", 0.1011, 0.9147, 0.6116]], "relaxed_in": "r²SCAN+rVV10", "starting_structure": "a measured one from the Crystallography Open Database"}, "values": {"r²SCAN_gap_without_the_coupling_eV": 3.65, "r²SCAN_gap_with_the_coupling_eV": 3.64, "valence_top_at": "zone-boundary point k = (0, 1, 0.5)", "conduction_bottom_at": "near k = (0.04, 0, 1.04)", "valence_spin_splitting_meV": 0, "valence_spin_splitting_coefficient_α_eV_Å": 0, "conduction_spin_splitting_meV": 0, "conduction_spin_splitting_coefficient_α_eV_Å": 0}, "ground_state": {"method": "r²SCAN+rVV10", "program": "dft", "energy_above_hull_meV_per_atom": 0, "magnetic_order": "none"}, "notes_on_the_results": {"notes": ["Without the coupling, neither edge is a threefold level that lies clear of the other bands, so no split-off energy is given.", "The remaining notes are on the crystal's structure and ground state.", "The crystal's relaxation moved far from the starting structure.", "Its volume ends 5% smaller than in the measured structure from which it began. The calculation leaves out thermal and zero-point expansion."]}, "run_times": {"this_property": ["r²SCAN single point (26 atoms, 54 k-points): 12 s on 4 vCPUs (AMD EPYC).", "r²SCAN single point (26 atoms, 160 k-points): 5 s on 16 vCPUs (AMD EPYC).", "r²SCAN single point with band energies (26 atoms, 54 k-points, bands at 62 k-points): 9 s on 16 vCPUs (AMD EPYC).", "r²SCAN single point with band energies (26 atoms, 54 k-points, bands at 10 k-points): 11 s on 4 vCPUs (AMD EPYC).", "r²SCAN+SOC single point with band energies (26 atoms, 54 k-points, with a search for the band edges over many further k-points): 17 s on 16 vCPUs (AMD EPYC).", "Together these used 9.8 vCPU-minutes."]}}